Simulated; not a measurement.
{"material": "monolayer h-BN on Nb(100)", "family": "monolayer boron nitride on conductors", "design": {"channel": "h-BN", "contact": "Nb", "face": "(100)"}, "system": "monolayer h-BN on Nb(100)", "channel": "h-BN", "contact": "Nb", "contact_structure": "bcc", "contact_face": "(100)", "method": "One unstrained sheet on a slab of the contact, relaxed in r²SCAN+rVV10 by our DFT code, with 0.1 eV of Gaussian smearing, from a structure that the learned potential PET-MAD had chosen and relaxed. The free sheet's HSE06 band edges, with spin–orbit shifts from r²SCAN in VASP, are placed by the electrostatic potential at the sheet's innermost atoms. The values are the cells' weighted mean.", "check_against_measurements": {"summary": "Against published spectra on nine clean conductors (graphite, and faces of Cu, Ni, Pt, Ir, Rh and Ru, such as those of Fernandez et al.), the hole barriers were all too low, by 0.49 eV on average. The change from one contact to another was 0.40 eV off (root mean square), against 0.93 for predicting no change, or 0.39 against 0.52 without Ni. Rh counts at the upper of its two bands, and Ru at an upper band that was read by eye from a figure of Brugger et al. (2008). With the value that they state, the change is 1.14 eV off, against 1.44. A tenth measured contact gave no result. The other properties, the metallic compounds and the layered conductors but graphite weren't compared. These figures are from single relaxations, with no second start close to the contact.", "properties": {"hole barrier": {"bar": "missed, with an error in a change of 1.14 eV if Ru counts at its source's own value, against a bar of 0.40 and 1.44 for predicting no change, though the least resolved change rests on the 0.40 eV that its upper band gives", "least_change_taken_as_resolved": "0.4 eV"}}}, "known_limit": "A grown sheet's large moiré, with its tightly and loosely bound regions, isn't represented. Free h-BN's calculated conduction edge lies at Γ and near the vacuum level, so it is probably a diffuse state outside the sheet, which a contact would move. It was shifted rigidly all the same. The barrier to the sheet's own band at K is about 0.5 eV higher.", "limits": "This is an ideal, clean and static contact to an undoped sheet, unlike a metal that is evaporated straight onto one. The free sheet's edges are moved rigidly, which leaves out the contact's screening of the gap and the mixing of their states. Barriers read from transistors can be far lower. Only pure Fe, Co and Ni have spin, and no charge density wave is looked for, though a contact's free top layer can relax into one. The sheet can shift one thin slab's work function by up to about 0.3 eV.", "caution": "Some of these results are doubtful; see the notes after them.", "definitions": "The electron barrier is the sheet's conduction edge less the Fermi level, and the hole barrier the Fermi level less its valence edge. The spacing is between the two facing planes of atoms. The work of separation parts the two without letting either relax.", "free_sheet": {"structure": "honeycomb", "lattice_A": [2.499, 2.499], "ionisation_energy_eV": 6.576, "electron_affinity_eV": 0.955}, "values": {"electron_barrier_eV": 1.631, "hole_barrier_eV": 3.99, "work_function_of_slab_underside_eV": 3.688, "vacuum_level_change_on_adding_sheet_eV": -0.718, "rigid_work_of_separation_J_per_m2": 1.073, "spacing_between_outer_planes_A": 2.433}, "cells": [{"contact_thickness": "5 planes", "contact_strains": [0.0331, -0.0352], "area_A2": 64.92, "weight": 0.5, "values": {"electron_barrier_eV": 1.681, "hole_barrier_eV": 3.939, "work_function_of_slab_underside_eV": 3.676, "vacuum_level_change_on_adding_sheet_eV": -0.649, "rigid_work_of_separation_J_per_m2": 1.059, "spacing_between_outer_planes_A": 2.439}, "largest_force_eV_per_A": 0.039, "structure_from_learned_potential": {"cell_A": [[-7.498, 0.0, 0.0], [2.499, -8.658, 0.0], [0.0, 0.0, 23.12]], "symbols": ["B", "N", "B", "N", "B", "N", "B", "N", "B", "N", "B", "N", "B", "N", "B", "N", "B", "N", "B", "N", "B", "N", "B", "N", "Nb", "Nb", "Nb", "Nb", "Nb", "Nb", "Nb", "Nb", "Nb", "Nb", "Nb", "Nb", "Nb", "Nb", "Nb", "Nb", "Nb", "Nb", "Nb", "Nb", "Nb", "Nb", "Nb", "Nb", "Nb", "Nb", "Nb", "Nb", "Nb", "Nb"], "positions_A": [[-5.192, -10.293, 15.787], [-5.181, -8.85, 15.671], [-6.446, -8.12, 15.564], [-6.463, -6.673, 15.697], [-7.697, -5.941, 15.799], [-7.7, -4.499, 15.875], [-2.725, -10.29, 15.964], [-2.699, -8.852, 15.834], [-3.933, -8.125, 15.654], [-3.944, -6.667, 15.608], [-5.218, -5.937, 15.49], [-5.228, -4.493, 15.756], [-6.464, -3.767, 15.987], [-6.474, -2.336, 16.12], [-0.224, -10.276, 15.423], [-0.208, -8.821, 15.669], [-1.452, -8.123, 15.783], [-1.444, -6.675, 15.834], [-2.696, -5.954, 15.733], [-2.714, -4.511, 15.621], [-3.979, -3.772, 15.609], [-3.979, -2.335, 15.751], [-1.446, -3.79, 15.695], [-1.447, -2.349, 15.635], [-0.03, 0.021, 13.281], [-4.467, -1.416, 13.499], [-1.718, -2.822, 13.297], [1.231, -4.399, 13.462], [-3.378, -5.761, 13.362], [-0.268, -7.277, 13.631], [-2.683, -7.916, 11.873], [-2.307, -0.708, 11.835], [0.659, -2.183, 11.911], [-3.985, -3.597, 11.868], [-1.044, -5.07, 11.878], [1.864, -6.465, 11.855], [-0.417, -7.215, 10.153], [0.0, 0.0, 10.153], [-4.582, -1.443, 10.153], [-1.666, -2.886, 10.153], [1.25, -4.329, 10.153], [-3.333, -5.772, 10.153], [1.875, -6.494, 8.473], [-2.708, -7.937, 8.473], [-2.291, -0.722, 8.473], [0.625, -2.165, 8.473], [-3.957, -3.608, 8.473], [-1.041, -5.051, 8.473], [-3.333, -5.772, 7.0], [-0.417, -7.215, 7.0], [2.499, -8.658, 7.0], [-4.582, -1.443, 7.0], [-1.666, -2.886, 7.0], [1.25, -4.329, 7.0]]}, "structure_after_dft": {"cell_A": [[-7.498, 0.0, 0.0], [2.499, -8.658, 0.0], [0.0, 0.0, 23.12]], "symbols": ["B", "N", "B", "N", "B", "N", "B", "N", "B", "N", "B", "N", "B", "N", "B", "N", "B", "N", "B", "N", "B", "N", "B", "N", "Nb", "Nb", "Nb", "Nb", "Nb", "Nb", "Nb", "Nb", "Nb", "Nb", "Nb", "Nb", "Nb", "Nb", "Nb", "Nb", "Nb", "Nb", "Nb", "Nb", "Nb", "Nb", "Nb", "Nb", "Nb", "Nb", "Nb", "Nb", "Nb", "Nb"], "positions_A": [[-5.62, -10.547, 15.78], [-5.628, -9.094, 15.719], [-6.884, -8.359, 15.45], [-6.928, -6.916, 15.761], [-8.155, -6.189, 15.958], [-8.16, -4.758, 16.123], [-3.155, -10.55, 15.918], [-3.143, -9.1, 15.922], [-4.39, -8.371, 15.875], [-4.412, -6.926, 15.846], [-5.67, -6.203, 15.709], [-5.685, -4.752, 15.746], [-6.92, -4.032, 16.026], [-6.899, -2.601, 16.09], [-0.641, -10.552, 15.411], [-0.674, -9.081, 15.558], [-1.895, -8.37, 15.794], [-1.903, -6.922, 15.936], [-3.16, -6.216, 15.88], [-3.159, -4.778, 15.709], [-4.423, -4.038, 15.578], [-4.422, -2.588, 15.674], [-1.887, -4.059, 15.811], [-1.876, -2.617, 15.667], [-0.21, -0.13, 13.37], [-4.464, -1.414, 13.44], [-1.78, -2.76, 13.303], [1.331, -4.444, 13.272], [-3.252, -5.578, 13.297], [-0.262, -7.243, 13.422], [-2.728, -7.908, 11.814], [-2.318, -0.696, 11.76], [0.638, -2.177, 11.814], [-3.966, -3.594, 11.782], [-1.015, -5.061, 11.801], [1.908, -6.502, 11.81], [-0.417, -7.215, 10.117], [0.0, 0.0, 10.117], [-4.582, -1.443, 10.117], [-1.666, -2.886, 10.117], [1.25, -4.329, 10.117], [-3.333, -5.772, 10.117], [1.875, -6.494, 8.45], [-2.708, -7.937, 8.45], [-2.291, -0.722, 8.45], [0.625, -2.165, 8.45], [-3.957, -3.608, 8.45], [-1.041, -5.051, 8.45], [-3.333, -5.772, 7.0], [-0.417, -7.215, 7.0], [2.499, -8.658, 7.0], [-4.582, -1.443, 7.0], [-1.666, -2.886, 7.0], [1.25, -4.329, 7.0]]}}, {"contact_thickness": "6 planes", "contact_strains": [0.0331, -0.0352], "area_A2": 64.92, "weight": 0.5, "values": {"electron_barrier_eV": 1.58, "hole_barrier_eV": 4.041, "work_function_of_slab_underside_eV": 3.7, "vacuum_level_change_on_adding_sheet_eV": -0.787, "rigid_work_of_separation_J_per_m2": 1.088, "spacing_between_outer_planes_A": 2.428}, "largest_force_eV_per_A": 0.036, "structure_from_learned_potential": {"cell_A": [[-7.498, 0.0, 0.0], [2.499, -8.658, 0.0], [0.0, 0.0, 24.797]], "symbols": ["B", "N", "B", "N", "B", "N", "B", "N", "B", "N", "B", "N", "B", "N", "B", "N", "B", "N", "B", "N", "B", "N", "B", "N", "Nb", "Nb", "Nb", "Nb", "Nb", "Nb", "Nb", "Nb", "Nb", "Nb", "Nb", "Nb", "Nb", "Nb", "Nb", "Nb", "Nb", "Nb", "Nb", "Nb", "Nb", "Nb", "Nb", "Nb", "Nb", "Nb", "Nb", "Nb", "Nb", "Nb", "Nb", "Nb", "Nb", "Nb", "Nb", "Nb"], "positions_A": [[-7.696, -14.623, 17.399], [-7.714, -13.178, 17.295], [-8.979, -12.44, 17.288], [-8.979, -11.004, 17.431], [-10.225, -10.3, 17.638], [-10.199, -8.863, 17.497], [-5.198, -14.61, 17.472], [-5.202, -13.167, 17.552], [-6.447, -12.458, 17.375], [-6.447, -11.018, 17.313], [-7.724, -10.289, 17.094], [-7.708, -8.832, 17.334], [-8.952, -8.134, 17.446], [-8.944, -6.685, 17.502], [-2.72, -14.604, 17.153], [-2.729, -13.162, 17.431], [-3.966, -12.436, 17.664], [-3.976, -11.005, 17.797], [-5.193, -10.304, 17.463], [-5.181, -8.861, 17.34], [-6.447, -8.13, 17.229], [-6.464, -6.683, 17.365], [-3.934, -8.135, 17.32], [-3.944, -6.678, 17.271], [-0.036, 0.017, 14.952], [-4.449, -1.421, 15.19], [-1.721, -2.817, 14.975], [1.237, -4.404, 15.136], [-3.383, -5.771, 15.028], [-0.266, -7.283, 15.312], [-2.684, -7.914, 13.523], [-2.306, -0.71, 13.49], [0.663, -2.184, 13.568], [-3.985, -3.598, 13.525], [-1.045, -5.067, 13.529], [1.863, -6.465, 13.513], [-0.417, -7.215, 11.86], [0.0, 0.0, 11.86], [-4.582, -1.443, 11.86], [-1.666, -2.886, 11.86], [1.25, -4.329, 11.86], [-3.333, -5.772, 11.86], [1.875, -6.494, 10.14], [-2.708, -7.937, 10.14], [-2.291, -0.722, 10.14], [0.625, -2.165, 10.14], [-3.957, -3.608, 10.14], [-1.041, -5.051, 10.14], [-3.333, -5.772, 8.484], [-0.417, -7.215, 8.484], [2.499, -8.658, 8.484], [-4.582, -1.443, 8.484], [-1.666, -2.886, 8.484], [1.25, -4.329, 8.484], [-1.041, -5.051, 7.0], [-5.624, -6.494, 7.0], [-2.708, -7.937, 7.0], [-2.291, -0.722, 7.0], [-6.873, -2.165, 7.0], [-3.957, -3.608, 7.0]]}, "structure_after_dft": {"cell_A": [[-7.498, 0.0, 0.0], [2.499, -8.658, 0.0], [0.0, 0.0, 24.797]], "symbols": ["B", "N", "B", "N", "B", "N", "B", "N", "B", "N", "B", "N", "B", "N", "B", "N", "B", "N", "B", "N", "B", "N", "B", "N", "Nb", "Nb", "Nb", "Nb", "Nb", "Nb", "Nb", "Nb", "Nb", "Nb", "Nb", "Nb", "Nb", "Nb", "Nb", "Nb", "Nb", "Nb", "Nb", "Nb", "Nb", "Nb", "Nb", "Nb", "Nb", "Nb", "Nb", "Nb", "Nb", "Nb", "Nb", "Nb", "Nb", "Nb", "Nb", "Nb"], "positions_A": [[-7.951, -14.732, 17.539], [-7.96, -13.292, 17.442], [-9.222, -12.559, 17.322], [-9.228, -11.114, 17.389], [-10.461, -10.416, 17.648], [-10.443, -8.972, 17.612], [-5.45, -14.716, 17.578], [-5.458, -13.284, 17.764], [-6.695, -12.576, 17.527], [-6.681, -11.143, 17.353], [-7.951, -10.423, 17.052], [-7.967, -8.944, 17.242], [-9.196, -8.25, 17.454], [-9.199, -6.793, 17.544], [-2.97, -14.727, 17.344], [-2.985, -13.278, 17.453], [-4.219, -12.555, 17.729], [-4.208, -11.124, 17.828], [-5.426, -10.421, 17.482], [-5.42, -8.97, 17.37], [-6.682, -8.238, 17.126], [-6.724, -6.788, 17.414], [-4.182, -8.244, 17.49], [-4.2, -6.788, 17.434], [-0.127, -0.054, 15.007], [-4.429, -1.549, 15.102], [-1.698, -2.768, 14.971], [1.273, -4.41, 14.992], [-3.36, -5.832, 14.968], [-0.29, -7.335, 15.174], [-2.704, -7.944, 13.461], [-2.293, -0.719, 13.419], [0.645, -2.2, 13.466], [-3.954, -3.638, 13.454], [-1.047, -5.073, 13.476], [1.871, -6.495, 13.465], [-0.417, -7.215, 11.841], [0.0, 0.0, 11.841], [-4.582, -1.443, 11.841], [-1.666, -2.886, 11.841], [1.25, -4.329, 11.841], [-3.333, -5.772, 11.841], [1.875, -6.494, 10.112], [-2.708, -7.937, 10.112], [-2.291, -0.722, 10.112], [0.625, -2.165, 10.112], [-3.957, -3.608, 10.112], [-1.041, -5.051, 10.112], [-3.333, -5.772, 8.475], [-0.417, -7.215, 8.475], [2.499, -8.658, 8.475], [-4.582, -1.443, 8.475], [-1.666, -2.886, 8.475], [1.25, -4.329, 8.475], [-1.041, -5.051, 7.001], [-5.624, -6.494, 7.001], [-2.708, -7.937, 7.001], [-2.291, -0.722, 7.001], [-6.873, -2.165, 7.001], [-3.957, -3.608, 7.001]]}}], "notes_on_the_results": {"notes": ["in the first cell, the atoms of the sheet's lowest plane lie from 2.06 to 2.77 Å over the contact's top plane, and the barriers are means over places that differ by up to 0.50 eV", "in the second cell, the atoms of the sheet's lowest plane lie from 2.02 to 2.79 Å over the contact's top plane, and the barriers are means over places that differ by up to 0.57 eV", "the sheet is chemically bound, by over 1 J/m², so mixed states may lie in its gap, and the barriers only say where the free sheet's edges would lie"]}, "run_times": ["starting structure from the learned potential PET-MAD, 2 runs (54 to 60 atoms): 54 to 63 s each on 16 vCPUs (AMD EPYC).", "r²SCAN+rVV10 relaxation in our DFT code, 2 runs (54 to 60 atoms): 396 to 610 s each on 16 vCPUs (AMD EPYC).", "r²SCAN+rVV10 single point in our DFT code, 2 runs (54 to 60 atoms): 63 to 91 s each on 16 vCPUs (AMD EPYC).", "r²SCAN+rVV10 single points on the whole and its two parts in our DFT code, 2 runs (54 to 60 atoms): 59 to 91 s each on 16 vCPUs (AMD EPYC, Intel Xeon)."]}